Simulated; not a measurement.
{"formula": "CdS", "space_group": "P6_3mc", "property": "Raman spectrum", "method": {"name": "harmonic modes at Γ, from force constants by displacements in r²SCAN+rVV10, and Born charges and Raman tensors by perturbation theory in r²SCAN, with Placzek's formula for a powder's areas at 532 nm and 300 K, off resonance", "program": "The DFT code, with our own scripts for the modes, their symmetries and their areas", "known_error": "In our tests on 40 insulators, half of 110 measured Raman lines were met within 1.4%, and nine in ten within 7%."}, "notes": ["Strongest means of largest area. Widths aren't calculated, and a narrow line may stand taller.", "Polar modes are given at their transverse frequencies, with only the Raman area that is scattered near those. Their longitudinal and oblique waves scatter at other frequencies, and are left out of the lines, the total and the shares.", "Stability away from Γ wasn't calculated.", "The remaining notes are on the crystal's structure and ground state.", "The gap in r²SCAN+rVV10 is typically 20 to 30% too narrow, by our tests."], "caution": "Some of these results are doubtful; see the notes after them.", "structure": {"cell": {"a": 4.146, "c": 6.731}, "sites": [["Cd", "2b", "1/3", "2/3", 0], ["S", "2b", "1/3", "2/3", 0.3773]], "relaxed_in": "r²SCAN+rVV10", "starting_structure": "a measured one from the Crystallography Open Database"}, "values": {"lines_allowed_by_symmetry": 4, "strongest_line_cm-1": null, "strongest_line_percent_of_area": null, "strongest_line_efficiency_1e-9_per_cm_per_sr": null, "total_efficiency_1e-9_per_cm_per_sr": null, "lines": [{"frequency_cm-1": 40, "symmetry": "E2", "area_percent_of_strongest": null, "kinetic_energy_and_motion": "Cd 83%, S 17%"}, {"frequency_cm-1": 229, "symmetry": "A1", "area_percent_of_strongest": null, "kinetic_energy_and_motion": "S 78%, Cd 22%; stretches Cd–S"}, {"frequency_cm-1": 238, "symmetry": "E1", "area_percent_of_strongest": null, "kinetic_energy_and_motion": "S 78%, Cd 22%; stretches Cd–S"}, {"frequency_cm-1": 252, "symmetry": "E2", "area_percent_of_strongest": null, "kinetic_energy_and_motion": "S 83%, Cd 17%; stretches Cd–S"}], "optical_modes_by_where_symmetry_allows_them": {"Raman": "2E2", "Raman and infrared": "A1 + E1", "neither Raman nor infrared": "2B1"}, "mean_electronic_permittivity": 5.39}, "measured": ["Measured: electronic permittivity 5.4 (wurtzite).", "Measured: electronic permittivity 5.2.", "Measured: electronic permittivity 5.38."], "ground_state": {"method": "r²SCAN+rVV10", "program": "dft", "energy_above_hull_meV_per_atom": 0, "magnetic_order": "none"}, "notes_on_the_results": {"notes": ["The program's own bound on the numerical error of the Raman tensors, in r²SCAN, stayed over a quarter of their largest entry on the meshes that were tried. That happens where the bands are light and the gap is narrow, and here the gap on the k-mesh is about 1.7 eV. So the lines' areas are unsettled, and nothing that rests on them counts as a value.", "Its lines under 50 cm⁻¹ aren't counted among the strongest, in the shares or in the efficiencies. They lie close to the laser's own line, and their areas go nearly as the inverse square of an unsure frequency. As calculated, and in percent of the strongest line above 50 cm⁻¹, the area is 146 at 40 cm⁻¹.", "This crystal's measured lines, matched by symmetry and order, are as quoted by Kumar et al. (PMC3484031).", "By the unsettled areas, the line of largest area above 50 cm⁻¹, at 252 cm⁻¹ and of symmetry E2, has an efficiency of 45.7 × 10⁻⁹ per cm and steradian, and 36% of the area of all the transverse lines above 50 cm⁻¹. Together, they have 126 in the same unit.", "The line at 229 cm⁻¹ is 96% as strong as the strongest, so a small error could make them change places.", "The Raman tensors hadn't settled with the k-points and the real-space grids. The DFT code bounds their error by 25% of the largest entry, and a strength goes as their square.", "With a least direct gap of only 1.61 eV in r²SCAN+rVV10, the Raman strengths are rough, and in our test a gap of 1.2 eV gave ZnO the wrong strongest line. They grow fast as a gap narrows, so any error in the gap shows in them, and a laser of 2.33 eV that is near the real gap, or above it, gives other strengths, by resonance."]}, "run_times": {"this_property": ["r²SCAN+rVV10 finite-difference Γ-point phonons with their ground state (4 atoms, 196 k-points): 87 s on 4 vCPUs (Intel Xeon).", "r²SCAN DFPT permittivity and Born charges with their ground state (4 atoms, 196 k-points, 600-point k-mesh for the field's response in a reduced basis): 86 s on 4 vCPUs (Intel Xeon).", "r²SCAN DFPT Raman tensors and χ⁽²⁾ with their ground state, 2 runs (4 atoms): 1.9 min (144 k-points, 600-point k-mesh for the field's response in a reduced basis) and 3.3 min (320 k-points, 384-point k-mesh for the field's response in a reduced basis) on 16 vCPUs.", "Together these used 94 vCPU-minutes."]}}